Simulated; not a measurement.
{"formula": "Rb2PdI2Cl2", "space_group": "Pmm2", "property": "electric field gradients and quadrupole couplings", "method": {"name": "r²SCAN+rVV10", "program": "dft", "known_error": "In our tests on 74 crystals, 83 quadrupole couplings of various elements lay typically 10% from the measured ones, and within 25% four times in five, though small ones can be far off."}, "notes": ["The gradients are for atoms at rest. Vzz is the tensor's principal value of largest size. A coupling is the size of eQVzz/h, for the isotope's tabulated quadrupole moment Q (Stone, IAEA, INDC(NDS)-0833, 2021). A site's number counts its element's sites in the structure's order.", "Spin–orbit coupling is left out, which can move the gradients at and beside I. In our tests it moved some heavy elements' by next to nothing, and Bi's in Bi₂Se₃ by over half.", "The remaining notes are on the crystal's structure and ground state.", "In our tests on compounds of Rh, Ir, Pd, Pt or Au with oxygen or a halogen, the gap in r²SCAN+rVV10 was typically 30 to 50% narrower than HSE06's, which may itself be too wide."], "caution": "Some of these results are doubtful; see the notes after them.", "structure": {"cell": {"a": 4.457, "b": 7.651, "c": 7.627}, "sites": [["Rb", "1a", 0, 0, 0], ["Rb", "1b", 0, 0.5, 0.3987], ["Pd", "1c", 0.5, 0, 0.4517], ["I", "2h", 0.5, 0.2394, 0.6916], ["Cl", "2h", 0.5, 0.2198, 0.2311]], "relaxed_in": "r²SCAN+rVV10", "starting_structure": "a calculated one from the Open Quantum Materials Database"}, "values": {"sites": {"Rb1": {"Vzz_1e21_V_per_m2": -1.49, "asymmetry": 0.85, "isotope": "87Rb", "quadrupole_coupling_size_MHz": 4.81, "highest_NQR_line_MHz": 2.68}, "Rb2": {"Vzz_1e21_V_per_m2": 1.97, "asymmetry": 0.16, "isotope": "87Rb", "quadrupole_coupling_size_MHz": 6.37, "highest_NQR_line_MHz": 3.2}, "Pd": {"Vzz_1e21_V_per_m2": null}, "I": {"Vzz_1e21_V_per_m2": 63.1, "asymmetry": 0.07, "isotope": "127I", "quadrupole_coupling_size_MHz": 1049, "highest_NQR_line_MHz": 314}, "Cl": {"Vzz_1e21_V_per_m2": 14.5, "asymmetry": 0.2, "Vzz_axis": "towards a neighbouring Pd", "isotope": "35Cl", "quadrupole_coupling_size_MHz": 28.7, "highest_NQR_line_MHz": 14.4}}}, "ground_state": {"method": "r²SCAN+rVV10", "program": "dft", "energy_above_hull_meV_per_atom": 53, "magnetic_order": "none"}, "notes_on_the_results": {"notes": ["In 10²¹ V/m², Vzz comes out as −16.4 (asymmetry 0.00) at Pd. That isn't given as a value, since it's what is left of large parts that cancel, on which our codes have disagreed.", "By Löwdin's projections, Cl's p orbital along the axis of Vzz holds 1.71 electrons, and the two across it 1.95 each on average. These counts move charge from anions to cations, so they compare only between sites with like neighbours, and to about 0.03 electron. In our tests such counts followed large changes of a gradient, but not always those of about 10%.", "Where the asymmetry is near 1, Vzz's sign and axis say little."]}, "run_times": {"this_property": ["r²SCAN+rVV10 single point with electric field gradients (7 atoms, 160 k-points): 25 s on 4 vCPUs (Intel Xeon).", "r²SCAN+rVV10 single point (7 atoms, 160 k-points): 36 s on 4 vCPUs (Intel Xeon).", "Together these used 4.1 vCPU-minutes."]}}